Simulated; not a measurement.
{"formula": "AgNbO3", "space_group": "Pm-3m", "property": "electronic permittivity and Born charges", "method": {"name": "HSE06 perturbation theory, with the ions held, on the structure from r²SCAN", "program": "dft", "known_error": "In our tests of HSE06 on 19 crystals without moments, the electronic permittivity was typically 2% from the measured one, and at worst 35% too low."}, "notes": ["The indices and the reflectance, at normal incidence, hold well below the gap and above the vibrations, and the polarisability is by Clausius and Mossotti's relation.", "Tensors have x along a and y in the plane of a and b, and a Born tensor is that of the atom at its site's listed position, with a row for each direction of the field.", "The remaining notes are on the crystal's structure and ground state.", "A real form can lie above another if it is made at high pressure or temperature. DFT can also misrank two forms, as r²SCAN puts rutile above anatase, and hcp Co above bcc.", "r²SCAN puts Cu's and Ag's filled d levels too high, so such a compound's gap is typically 0.8 to 1.5 eV too narrow, and can close."], "caution": "Some of these results are doubtful; see the notes after them.", "values": {"electronic_permittivity": 5.96, "refractive_index": 2.44, "principal_refractive_indices": [2.441, 2.441, 2.441], "birefringence": 0.0, "reflectance_below_the_gap": 0.175, "electronic_polarisability_Å3_per_formula_unit": 9.24, "electronic_permittivity_tensor": [[5.96, 0, 0], [0, 5.96, 0], [0, 0, 5.96]], "born_charges_e": [{"site": "Ag", "mean": 1.51}, {"site": "Nb", "mean": 9.28}, {"site": "O", "mean": -3.59, "tensor": [[-7.13, 0, 0], [0, -1.83, 0], [0, 0, -1.83]]}]}, "structure": {"cell": {"a": 3.961}, "sites": [["Ag", "1a", 0, 0, 0], ["Nb", "1b", 0.5, 0.5, 0.5], ["O", "3c", 0, 0.5, 0.5]], "relaxed_in": "r²SCAN", "starting_structure": "a calculated one from the Materials Project"}, "ground_state": {"method": "r²SCAN", "program": "dft", "energy_above_hull_meV_per_atom": 45, "magnetic_order": "none"}, "notes_on_the_results": {"notes": ["The structure's stability wasn't tested in HSE06. In r²SCAN a vibration at Γ is imaginary, at 192i cm⁻¹.", "The remaining notes are on the crystal's structure and ground state.", "The crystal lies 45 meV per atom above another structure of this formula, one built by analogy in space group C2/m.", "Another structure of this formula, a measured one (COD 1100916) in space group Pbcm, lies 29 meV per atom below the crystal."]}, "run_times": {"this_property": ["HSE06 single point (5 atoms, 5×5×5 k-mesh): 7 s on 16 vCPUs (AMD EPYC).", "HSE06 DFPT permittivity and Born charges with their ground state (5 atoms, 5×5×5 k-mesh, 6×6×6 k-mesh for the field's response in a reduced basis, 10×10×10 k-mesh for the sum of the electric susceptibility, 3×3×3 k-mesh for the exact exchange in that response): 1.8 min on 16 vCPUs (AMD EPYC).", "Together these used 30 vCPU-minutes."]}}